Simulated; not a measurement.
{"formula": "YSc7", "space_group": "Immm", "property": "altermagnetism and spin splitting", "method": {"name": "r²SCAN", "program": "dft", "known_error": "Its classing of a given order agreed with a second analysis for all 137 antiferromagnets in our tests, so it is as sure as the calculated order and structure."}, "notes": ["The remaining notes are on the crystal's structure and ground state.", "r²SCAN can give a metal moments that are too large, or that the real one lacks, and can choose the wrong order."], "values": {"is_altermagnet": false, "largest_spin_moment_within_a_sphere_μB": 0.54}, "structure": {"cell": {"a": 3.264, "b": 10.342, "c": 12.35}, "sites": [["Y", "2a", 0, 0, 0], ["Sc", "2d", 0.5, 0, 0.5], ["Sc", "4j", 0.5, 0, 0.2435], ["Sc", "8l", 0, 0.2275, 0.3684]], "relaxed_in": "r²SCAN", "starting_structure": "a calculated one from the Alexandria database"}, "ground_state": {"method": "r²SCAN", "program": "dft", "energy_above_hull_meV_per_atom": 51, "magnetic_order": "antiferromagnetic"}, "notes_on_the_results": {"notes": ["In the calculated order, spins are opposed in all of the Sc2–Sc3 pairs at 3.14 Å and in none of the Sc1–Sc2 pairs at 3.17 Å. An element's sites are numbered as they come in the structure. The real crystal's pattern can be another.", "It isn't an altermagnet, since a translation takes one spin's atoms to the other's, which makes the two spins' bands the same at every k-point. None of the orders that were searched is one."]}}